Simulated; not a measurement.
{"material": "amorphous Ge₄₂S₃₃Se₂₅", "family": "selector and phase-change alloys", "design": {"base": "Ge", "second": "Se", "second_percent": 25, "third": "S", "third_percent": 33, "fourth": null, "fourth_percent": 0}, "nominal_atomic_percent": {"Ge": 42.0, "S": 33.0, "Se": 25.0}, "method": "One cell of this glass, which learned potentials quenched from the melt and DFT then relaxed. One cell's values scatter about the glass's. The melts were cooled under a load, which was chosen to bring six trial glasses near their measured densities. So fast a quench leaves more disorder than a real glass has, and the composition may really crystallise or unmix. VASP then calculated the cells in r²SCAN+rVV10 at one k-point, without spin. A cell counts as relaxed if no force is over 0.15 eV/Å. A learned potential proposes how the ions follow a strain or a field, and directions in which it slides are pinned. That can leave one cell's modulus a fifth too high. The moduli are Voigt's averages, an upper bound. Neighbours are counted within 0.4 Å of the sum of their covalent radii but not across four-membered rings, and their means are over the atoms. The mean bond length averages each kind of bond's median. The formation energy is from the elements' crystals and molecules, whose runs had their own cutoff and k-meshes, with no correction. The electrons' responses are plain r²SCAN's. The spectrum is of independent electrons on a finer mesh, with the empty bands raised by HSE06's shift. Tauc's line is fitted where α is 100,000 to 400,000 per cm. The index is at 1550 nm, from that spectrum alone. The index leaves out the defects' absorption, below the Tauc gap or under 0.25 eV in r²SCAN. A nearly gapless cell's index can be a fifth from the others'.", "check_against_measurements": {"summary": "Against measurements on chalcogenide films and glasses, this method's mean error, and its root-mean-square error in a change, were: density 3% low and 4% (32 cases, and 1 with no value); Young's modulus 14% low and 20% (32 cases); index 7% high and 11% (18 cases); dielectric constant κ 4% high and 24% (8 cases, and 2 with no value); Tauc gap 22% low and 29% (27 cases). Over amorphous materials of all sorts, they were 1% high and 2% for 50 bond lengths, and 1% high and 13% for 53 coordination numbers. Between like materials the Tauc gap did no better than predicting no change. There were too few cases to judge dielectric constant κ. No formation energy or thermal conductivity was compared.", "properties": {"density": {"bar": "met", "least_change_taken_as_resolved": "10%"}, "Young's modulus": {"bar": "missed, with an error in a change of 20%, against a bar of 13% and 44% for predicting no change", "least_change_taken_as_resolved": "22%"}, "refractive index": {"bar": "missed, with an error in a change of 11%, against a bar of 3.5% and 22% for predicting no change", "least_change_taken_as_resolved": "13%"}, "mean bond length": {"bar": "missed, with an error in a change of 2.7% among films, against a bar of 2% and 22% for predicting no change", "least_change_taken_as_resolved": "4%"}, "mean coordination number": {"bar": "missed, with an error in a change of 13% (15% among films), against a bar of 10% and 69% for predicting no change", "least_change_taken_as_resolved": "17%"}}, "failed": {"Tauc gap, between like materials": "an error in a change of 29%, against a bar of 9% and 24% for predicting no change"}}, "atoms_in_the_cell": {"Ge": 42, "S": 33, "Se": 25}, "density_g_per_cm3": 3.817, "youngs_modulus_gpa": 21.95, "mean_coordination": 2.84, "mean_bond_length_angstrom": 2.35, "formation_energy_ev_per_atom": -0.209, "static_dielectric_constant": 12.729, "refractive_index": 2.646, "tauc_gap_ev": 1.509, "bulk_modulus_gpa": 17.946, "shear_modulus_gpa": 8.468, "electronic_dielectric_constant": 6.804, "hse06_gap_between_levels_at_gamma_ev": 1.899, "failures": [], "structure_from_the_learned_potential": {"cubic_cell_side_angstrom": 13.775, "positions_angstrom": {"Ge": [[11.719, 9.133, 11.223], [7.338, 11.102, 5.997], [11.37, 3.13, 10.74], [0.685, 5.584, 3.524], [9.863, 0.621, 12.611], [3.853, 7.105, 4.46], [8.614, 8.19, 7.864], [11.736, 0.782, 4.511], [2.644, 3.454, 11.551], [11.723, 8.047, 1.232], [0.578, 13.011, 4.522], [1.36, 11.888, 10.547], [2.022, 1.005, 1.811], [6.826, 13.666, 7.77], [1.965, 8.307, 1.465], [7.482, 6.252, 10.464], [7.164, 0.492, 4.235], [13.343, 4.481, 10.144], [13.758, 2.383, 13.028], [6.22, 8.893, 0.358], [4.166, 3.088, 0.824], [4.657, 5.252, 5.869], [2.352, 4.323, 8.086], [9.763, 11.065, 12.9], [12.891, 3.137, 2.463], [13.614, 10.024, 12.768], [11.338, 6.747, 5.155], [5.843, 12.823, 0.058], [13.259, 6.194, 13.342], [10.107, 13.744, 6.184], [9.202, 3.729, 11.753], [9.975, 9.431, 6.087], [8.703, 8.112, 2.991], [10.808, 5.022, 8.06], [6.372, 5.212, 2.815], [6.484, 10.316, 10.16], [13.647, 12.038, 7.876], [3.626, 9.976, 12.246], [6.575, 1.325, 11.445], [3.485, 6.948, 9.209], [8.239, 11.378, 2.12], [6.15, 8.346, 7.098]], "S": [[0.572, 12.173, 12.603], [4.589, 6.499, 2.384], [7.523, 10.899, 13.442], [9.087, 7.276, 5.078], [8.864, 12.513, 4.673], [10.506, 9.351, 2.74], [10.883, 2.867, 8.582], [1.172, 6.057, 1.196], [8.058, 11.835, 8.118], [0.911, 13.576, 9.167], [11.399, 4.695, 5.957], [1.072, 5.324, 11.54], [12.355, 12.565, 3.644], [4.017, 4.61, 13.046], [4.858, 8.872, 5.292], [12.222, 6.32, 3.188], [6.653, 4.754, 4.981], [8.681, 5.846, 8.162], [0.569, 3.147, 8.628], [12.082, 8.431, 6.333], [3.848, 4.489, 9.753], [1.888, 6.395, 7.548], [8.279, 8.669, 10.034], [3.579, 11.669, 10.79], [5.406, 6.248, 7.789], [10.291, 8.926, 13.198], [10.841, 2.185, 3.067], [9.081, 2.436, 13.599], [8.453, 13.703, 11.079], [5.059, 9.761, 8.384], [6.293, 12.774, 2.383], [7.015, 9.508, 3.022], [13.596, 1.056, 1.241]], "Se": [[5.551, 13.003, 5.816], [1.245, 11.393, 6.075], [12.055, 1.0, 11.547], [3.501, 3.247, 6.318], [11.217, 12.184, 7.683], [4.315, 10.717, 0.644], [0.268, 10.147, 9.308], [3.498, 0.927, 13.723], [6.369, 3.114, 1.684], [5.322, 8.438, 11.684], [2.7, 3.075, 2.721], [8.441, 1.485, 6.999], [12.307, 6.385, 9.233], [1.737, 8.581, 12.21], [10.663, 11.36, 10.805], [12.087, 4.038, 0.157], [8.306, 6.137, 1.739], [7.495, 3.324, 10.227], [13.587, 9.75, 1.446], [10.454, 12.862, 0.55], [9.26, 6.016, 12.137], [5.338, 0.606, 9.388], [1.668, 7.952, 4.145], [2.413, 12.836, 3.048], [0.121, 1.43, 5.345]]}}, "structure_relaxed_by_dft": {"cubic_cell_side_angstrom": 13.832, "positions_angstrom": {"Ge": [[11.783, 9.174, 11.192], [7.244, 11.462, 6.194], [11.384, 3.145, 10.736], [0.593, 5.486, 3.516], [9.962, 0.648, 12.749], [3.864, 7.139, 4.481], [8.779, 8.346, 7.65], [11.532, 0.798, 4.744], [2.637, 3.423, 11.515], [11.766, 8.002, 1.201], [0.407, 13.013, 4.498], [1.539, 11.708, 10.572], [1.996, 0.921, 1.74], [6.582, 0.195, 8.013], [1.946, 8.264, 1.518], [7.641, 6.443, 10.375], [7.011, 0.859, 4.736], [13.383, 4.453, 10.114], [13.788, 2.387, 13.065], [6.378, 8.944, 0.601], [4.16, 3.053, 0.767], [4.697, 5.287, 5.854], [2.332, 4.327, 8.065], [9.887, 11.173, 12.947], [12.873, 3.048, 2.49], [13.735, 9.932, 12.786], [11.308, 6.809, 5.108], [5.889, 12.79, 13.757], [13.261, 6.206, 13.378], [9.853, 0.229, 6.767], [9.255, 3.79, 11.825], [10.535, 9.953, 6.116], [8.729, 8.184, 3.039], [10.813, 5.032, 8.029], [6.348, 5.272, 2.713], [6.558, 10.264, 10.292], [0.092, 11.552, 7.865], [3.779, 9.882, 12.404], [6.651, 1.38, 11.759], [3.558, 6.937, 9.255], [8.283, 11.681, 2.154], [6.221, 8.394, 7.084]], "S": [[0.667, 12.068, 12.594], [4.508, 6.507, 2.372], [7.684, 10.947, 13.54], [9.072, 7.165, 5.017], [8.735, 12.949, 4.919], [10.555, 9.356, 2.665], [10.792, 2.865, 8.576], [1.101, 6.033, 1.193], [7.989, 12.295, 8.281], [0.928, 13.269, 9.105], [11.498, 4.757, 5.946], [1.046, 5.281, 11.522], [12.188, 12.576, 3.806], [4.014, 4.572, 13.03], [4.843, 8.928, 5.327], [12.222, 6.324, 3.155], [6.646, 4.761, 4.874], [8.743, 5.924, 8.079], [0.569, 3.096, 8.613], [12.289, 8.453, 6.212], [3.858, 4.471, 9.721], [1.884, 6.427, 7.625], [8.43, 8.739, 9.934], [3.748, 11.634, 10.985], [5.48, 6.255, 7.77], [10.432, 9.028, 13.193], [10.858, 2.147, 3.025], [9.17, 2.494, 13.693], [8.511, 13.764, 11.267], [5.168, 9.779, 8.449], [6.501, 13.189, 2.089], [7.048, 9.643, 3.03], [13.629, 1.007, 1.181]], "Se": [[5.316, 13.221, 6.126], [1.347, 11.325, 5.897], [12.108, 1.004, 11.566], [3.478, 3.302, 6.256], [11.58, 11.705, 7.615], [4.397, 10.666, 0.747], [0.755, 9.798, 9.357], [3.54, 0.862, 13.746], [6.39, 3.18, 1.573], [5.463, 8.359, 11.798], [2.64, 3.025, 2.624], [7.775, 1.983, 6.96], [12.32, 6.365, 9.238], [1.866, 8.491, 12.338], [10.755, 11.431, 10.804], [12.121, 4.066, 0.131], [8.241, 6.302, 1.628], [7.473, 3.333, 10.407], [13.615, 9.708, 1.424], [10.617, 12.927, 0.602], [9.43, 6.097, 12.077], [5.204, 0.655, 9.821], [1.636, 7.864, 4.186], [2.266, 12.801, 2.987], [0.082, 1.396, 5.25]]}}, "run_times": ["melt and quench on a learned NEP in LAMMPS, and an anneal on PET-MAD-S 1.6, 6 runs (100 atoms): 1,003 to 1,053 s each on 4 vCPUs (AMD EPYC).", "r²SCAN+rVV10 relaxation in VASP, 6 runs (100 atoms): 358 to 1,402 s each on 16 vCPUs (AMD EPYC, Intel Xeon).", "r²SCAN response to a field in VASP, 4 runs (100 atoms): 1,634 to 1,824 s each on 16 vCPUs (AMD EPYC, Intel Xeon).", "r²SCAN+rVV10 force constants in VASP, 4 runs (100 atoms): 548 to 785 s each on 16 vCPUs (AMD EPYC, Intel Xeon).", "r²SCAN+rVV10 elastic constants in VASP, 6 runs (100 atoms): 738 to 1,581 s each on 16 vCPUs (AMD EPYC, Intel Xeon).", "HSE06 levels in VASP, 4 runs (100 atoms): 143 to 190 s each on 16 vCPUs (AMD EPYC, Intel Xeon).", "r²SCAN optical spectrum in VASP, 4 runs (100 atoms): 262 to 578 s each on 16 vCPUs (AMD EPYC, Intel Xeon)."]}